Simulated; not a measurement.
{"formula": "EuPd3S4", "space_group": "Pm-3n", "property": "magnetic moments under pressure", "method": {"name": "r²SCAN, from cells of slightly less and more volume with the shape and atoms relaxed, at 0 K", "program": "dft", "known_error": "In our tests of r²SCAN on three strongly magnetic metals, the net moment's fall with pressure was within 12% of the measured one in two of them, but three times too small in YFe₂, and in 29 crystals whose d ln m/d ln V was 1 or more, another meta-GGA found no magnetic order in half, and typically differed by a factor of two in the rest."}, "notes": ["The remaining notes are on the crystal's structure and ground state.", "r²SCAN puts Eu's filled 4f levels too high, which narrows the gap of a compound of divalent Eu or closes it, and its volume can be 5% too small.", "r²SCAN can choose the wrong magnetic order in a metal."], "structure": {"cell": {"a": 6.708}, "sites": [["Eu", "2a", 0, 0, 0], ["Pd", "6c", 0.25, 0, 0.5], ["S", "8e", 0.25, 0.25, 0.25]], "relaxed_in": "r²SCAN", "starting_structure": "a calculated one from the Materials Project"}, "values": {"log_moment_slope_with_log_volume": 0.04, "hydrostatic_bulk_modulus_GPa": 106}, "measured": ["Measured on EuPd3S4 (cubic, charge-ordered NaPt3O4-derived, Pm-3): bulk modulus 109.7 GPa (300 K, synchrotron powder XRD).", "Measured on EuPd3S4 (cubic, charge-ordered NaPt3O4-derived, Pm-3): bulk modulus 103.5 GPa (300 K, synchrotron powder XRD)."], "ground_state": {"method": "r²SCAN", "program": "dft", "energy_above_hull_meV_per_atom": 0, "magnetic_order": "ferromagnetic"}, "notes_on_the_results": {"notes": ["With 2% less and more volume (steps of 0.02 in ln V), and the shape and atoms relaxed, in the same magnetic order, the pressure changes by +2.23 and −2.02 GPa, which is a bulk modulus of 106 GPa.", "The integral of the spin density's size, which is 0.85 μB per atom, changes by −0.08% when squeezed and by +0.08% when stretched, so d ln m/d ln V is 0.04. The net moment doesn't change."]}, "run_times": {"this_property": ["r²SCAN relaxation in a fixed cell, 3 runs (16 atoms, 500 k-points, spin-polarised, 1 step): 18 to 29 s each on 16 vCPUs (AMD EPYC), summing to 65 s."]}}